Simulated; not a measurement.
{"formula": "BaV8O21", "space_group": "P-1", "property": "point defect", "of": {"defect": "K on Ba's site"}, "method": {"name": "r²SCAN supercell at one k-point, searched from several starting structures in PBEsol, corrected for its size, and set against HSE06's band edges", "program": "VASP 6.6.1, with our DFT code for the band edges and the permittivity, and pydefect 0.10.1 for the correction", "known_error": "Twenty-four acceptors' levels were 0.26 eV from measured ones on average, and mostly too deep, and localised holes were up to 0.8 eV too deep; formation energies were 0.5 eV off for Schottky and Frenkel pairs, nearly all in halides, and a like calculation of neutral oxygen vacancies was 0.8 eV off."}, "notes": ["Charges from +1 to −1 were calculated, in a supercell of 120 atoms whose images lie 9.2 Å apart. There, at one mean-value k-point, away from Γ, VASP relaxed eleven defect structures with PBEsol, and then, with r²SCAN, the best at each charge that the defect held. A relaxation stops, often at its first step in the second functional, once it is predicted to gain under 4 meV more in the first or 8 meV in the second, and that gain is counted. One that runs out of steps may have up to 50 meV left. The size correction (after Kumagai and Oba) uses a static permittivity of 13 to 31 by axis.", "But for a few atoms, the crystal's cell is nearly 2 copies of a smaller one. The smaller cell's bands and phonon branches are folded into this one's zone, so a gap may be direct, or a state or mode lie at Γ, only by that folding.", "O₂ is taken as no richer than at 1000 K and 1 bar, and all else is at 0 K.", "This K has no valence electron left to give once the defect's charge is −1, so at +1 the further holes are on the host's atoms. Only the nearest neighbours are listed, so longer bonds may be left out. In such a compound of V, HSE06's gap may be too wide as well as too narrow, and the levels' depths err with it. The edges' error also passes into the formation energies of charged states, and of those with a shallow or localised carrier.", "The remaining notes are on the crystal's structure and ground state.", "The gap in r²SCAN is typically 20 to 30% too narrow, by our tests."], "caution": "Some of these results are doubtful; see the notes after them.", "structure": {"cell": {"a": 7.108, "b": 7.745, "c": 14.863, "alpha": 89.04, "beta": 89.86, "gamma": 76.87}, "sites": [["Ba", "2i", 0.2364, 0.053, 0.689], ["V", "2i", 0.0445, 0.8197, 0.9249], ["V", "2i", 0.083, 0.6637, 0.5214], ["V", "2i", 0.0712, 0.6195, 0.7293], ["V", "2i", 0.1568, 0.3772, 0.9275], ["V", "2i", 0.3426, 0.625, 0.0725], ["V", "2i", 0.4306, 0.3813, 0.269], ["V", "2i", 0.4117, 0.3397, 0.4762], ["V", "2i", 0.4553, 0.1803, 0.0753], ["O", "1a", 0, 0, 0], ["O", "1d", 0.5, 0, 0], ["O", "2i", 0.0249, 0.9098, 0.8264], ["O", "2i", 0.0319, 0.8154, 0.4455], ["O", "2i", 0.0639, 0.7698, 0.6242], ["O", "2i", 0.0959, 0.6111, 0.0335], ["O", "2i", 0.1071, 0.5716, 0.8587], ["O", "2i", 0.1423, 0.4236, 0.4667], ["O", "2i", 0.1325, 0.4251, 0.6878], ["O", "2i", 0.1727, 0.3335, 0.2611], ["O", "2i", 0.1913, 0.2344, 0.0492], ["O", "2i", 0.1931, 0.2236, 0.8555], ["O", "2i", 0.303, 0.7777, 0.1427], ["O", "2i", 0.3086, 0.765, 0.9514], ["O", "2i", 0.321, 0.6861, 0.7428], ["O", "2i", 0.3526, 0.5862, 0.523], ["O", "2i", 0.3907, 0.5706, 0.3123], ["O", "2i", 0.3927, 0.4274, 0.1408], ["O", "2i", 0.4026, 0.3872, 0.9652], ["O", "2i", 0.4324, 0.191, 0.5536], ["O", "2i", 0.4489, 0.2289, 0.3752], ["O", "2i", 0.4837, 0.0892, 0.1734]], "relaxed_in": "r²SCAN", "starting_structure": "a calculated one from the Materials Project"}, "values": {"host_band_gap_eV": 2.41, "stable_charges": [1, 0, -1], "transition_levels": [{"charges": "+1/0", "above_valence_band_eV": null, "below_conduction_band_eV": null}, {"charges": "0/-1", "above_valence_band_eV": null, "below_conduction_band_eV": null}], "formation_energy_with_fermi_level_at_valence_band_top_eV": {"+1": 1.58, "0": null, "-1": 2.73}, "formation_energy_with_fermi_level_in_mid_gap_eV": 1.53, "growth_for_these_energies": {"favours_the_defect": "most", "chemical_potentials_from_elements_at_0_K_eV": {"K": -3.71, "Ba": -7.14}, "in_equilibrium_with": ["the phases into which the crystal would decompose, in its place", "O₂ gas at 1000 K and 1 bar", "solid BaV₂O₆ from the Materials Project", "solid V₂O₅ from our own calculations", "solid KV₃O₈ from the Materials Project"]}, "unpaired_electrons": {"+1": 0, "0": 1, "-1": 0}}, "ground_state": {"method": "r²SCAN", "program": "our DFT code", "energy_above_hull_meV_per_atom": 9, "magnetic_order": "none"}, "notes_on_the_results": {"notes": ["Aligned by the mean electrostatic potential, HSE06's valence-band top lies 0.59 eV below r²SCAN's, and its conduction-band bottom 0.46 eV above r²SCAN's, whose gap is 1.37 eV with the supercell's settings. Unless it is said below, a deep level stays put while those edges move, so its depth changes by that edge's shift.", "At a charge of −1, it has 9 O at 2.79 to 2.99 Å, where Ba had 9 O at 2.78 to 2.92 Å. At a charge of +1, it has 9 O at 2.80 to 3.06 Å, where Ba had 9 O at 2.78 to 2.92 Å, and one O atom has moved 1.1 Å off its site, and two O have formed a bond of 1.46 Å. At a charge of 0 the defect has the localised hole. 53% of its orbital is on one O, with 8% on another O nearby. The first O's 2 bonds to V, of 1.74 to 1.93 Å, lengthen by between 0.05 and 0.15 Å, and its bond to K, of 2.97 Å, shortens by 0.02 Å.", "These energies put the crystal 9 meV per atom above its competing phases of other formulas, which is within the functional's error, so it is taken as level with them, which narrows the chemical potentials' range or fixes them.", "The following capture's numbers are only for information, and aren't settled, since the energy of one of its two charges isn't. At a charge of 0 the defect can capture an electron from the conduction-band bottom, which frees 1.75 eV. The atoms then move, by 2.1 amu^½ Å in mass-weighted distance, and give 0.86 eV to phonons, so the emission peaks at 0.90 eV. Of that relaxation, 0.22 eV is the correction for the cell's size, mostly for the ions' polarisation beyond it. The motion and its forces are only those within the cell. By the forces that set off that motion, the phonons' mean energy is 67 meV, and so the Huang–Rhys factor is 13. That makes the band 0.56 eV wide at half its height in the cold, and 0.61 eV at 300 K. The two states' parabolas cross 0.23 eV up, which is the classical barrier to capture without light. Any error in HSE06's gap passes into these energies.", "A hole traps itself beside it by 0.66 eV, and in the perfect crystal by 0.56 eV, so the defect hardly binds it, and the energy and levels at a charge of 0 aren't counted.", "These numbers aren't settled, and are only for information. With the Fermi level at the valence-band top, the formation energy came out at 2.07 eV at a charge of 0. A localised carrier's energy is from an orbital of the distorted cell without it, and moves with its band edge from r²SCAN to HSE06. Counted from the valence-band top, the runs put the level (+1/0) at 0.50 eV and the level (0/−1) at 0.66 eV."]}, "run_times": {"this_property": ["Our DFT code, r²SCAN single point (60 atoms, 18 k-points): 47 s on 4 vCPUs (Intel Xeon 6975P-C).", "Our DFT code, HSE06 single point (60 atoms, 12 k-points): 5.7 min on 32 vCPUs (Intel Xeon).", "Our DFT code, r²SCAN single point with band energies (60 atoms, 24 k-points, bands at 4 k-points): 18 s on 16 vCPUs (AMD EPYC).", "Our DFT code, r²SCAN DFPT Γ-point phonons, permittivity and Born charges with their ground state (60 atoms, 32 k-points, further k-points of its own for the field's response): 32 min on 16 vCPUs (AMD EPYC).", "pydefect, finite-size charge corrections, 20 runs: 2 to 4 s each on 4 vCPUs, summing to 53 s.", "Its runs, timed or not, include those on the perfect crystal, and any on an element, but not those behind its hull of competing phases."]}}